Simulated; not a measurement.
{"conductor": "Cu (fcc)", "boundary": "Σ65 (740)[001] symmetric tilt boundary", "disorientation_deg": 30.5, "series": ["The resistance of grain boundaries in Cu (fcc): symmetric tilt about [001]", "The resistance of the Σ65 (740)[001] symmetric tilt boundary in cubic conductors"], "method": "Landauer transmission at zero bias between two semi-infinite perfect crystals, from plane-wave PAW DFT in our DFT code, in r²SCAN, PBEsol and LAK (the meta-GGA of Lebeda, Aschebrock and Kümmel), all on one structure. The junction's potential comes from a slab of 219 atoms, with about 15 Å or more of each crystal, k-points that span 38 Å or more, a Gaussian smearing of 0.1 eV and no search for lower electronic states. The program then solved that slab again with Fermi–Dirac occupations at 300 K, on k-points that it chose for an error of 1% in the resistance (187 inequivalent ones in r²SCAN, where the table of runs counts the first run's). Each crystal's potential comes from a bulk run of its own. The plane waves fade out smoothly around 450 eV in r²SCAN, 360 eV in PBEsol and 570 eV in LAK. The conductance per area, G, is averaged over the electrons' energies at 300 K, with the atoms at rest, and is summed over 521 inequivalent k-points in r²SCAN, which the program refined. With G₁ and G₂ the perfect crystals' ballistic conductances, the specific resistance is 1/G − (1/G₁ + 1/G₂)/2, a formula that takes the arriving electrons' directions to be randomised. 1 fΩ m² is 10⁻¹⁵ Ω m².", "structure_found_by": "The clean boundary is flat, ordered and at 0 K. 572 trials on interatomic potentials, ranked by the learned potential PET-MAD, proposed its forms. r²SCAN relaxed the best in a periodic bicrystal, whose boundaries are about 12 Å apart, and this is the lowest that ended soundly, or the simplest that ties with it. It was then set between two perfect crystals at r²SCAN's lattice, which were held at the offset of that bicrystal's grains, and r²SCAN relaxed the 19 Å between them again, in a slab with about 7 Å or more of each.", "tests": "On 15 ordered grain boundaries in 11 conductors, 25 Å of each crystal in the slab changed the resistance by at most 0.5%. Relaxing a region about 10 Å thicker around each of those boundaries changed its resistance by at most 2%. As a second code, SIESTA with TBtrans repeated 200 of our smaller ordered boundaries in PBEsol, on the same structures and by the same formula. Of those, 95 had a guest, and 183 were drawn at random. It gave no result on 2 more. Our DFT code's whole resistance differed from SIESTA's by a median 1.3%, and by at most 20%.", "lab_check": "This method missed its lab check. As a share of what measured polycrystals show for each boundary crossed, which is itself uncertain by up to twofold, the median resistance of clean coincidence boundaries was about 90% in Al, 20% in Cu and 20% in Ni. Against less certain measurements it was about 50% in Au and 80% in Mo. Aluminium's coherent twin resisted 9 times as much as in its one measurement, in each of two programs. Earlier studies by this method missed too, as real boundaries in bulk metals resisted more than the calculated ones.", "results": {"r²SCAN": {"specific_resistance_fOhm_m2": 0.134, "conductance_per_fOhm_m2": 1.005, "perfect_crystal's_ballistic_conductance_per_fOhm_m2": 1.16, "percent_of_channels_reflected": 13.4, "program's_estimate_of_the_k_sum's_error_in_the_conductance_percent": 0.5}, "PBEsol": {"specific_resistance_fOhm_m2": 0.132, "conductance_per_fOhm_m2": 1.008, "perfect_crystal's_ballistic_conductance_per_fOhm_m2": 1.16, "percent_of_channels_reflected": 13.3, "program's_estimate_of_the_k_sum's_error_in_the_conductance_percent": 0.5}, "LAK": {"specific_resistance_fOhm_m2": 0.137, "conductance_per_fOhm_m2": 0.9998, "perfect_crystal's_ballistic_conductance_per_fOhm_m2": 1.16, "percent_of_channels_reflected": 13.7, "program's_estimate_of_the_k_sum's_error_in_the_conductance_percent": 0.5}}, "range_across_methods_as_percent_of_their_mean": 3.9, "resistivity_that_one_such_boundary_across_a_line_every_10_nm_would_add_uOhm_cm": {"r²SCAN": 1.34, "PBEsol": 1.32, "LAK": 1.37}, "the_boundary": {"about": "In r²SCAN, for the clean boundary in the periodic bicrystal. A bond joins atoms within 3.05 Å. An atom is disturbed if its neighbours lie, as a root mean square, over a tenth of the shortest bond from their places in either grain.", "lattice_constants_A": [3.576, 3.576, 3.576], "energy_J_m2": 0.958, "excess_volume_A3_per_A2": 0.29, "repeat's_area_A2": 51.5, "the_boundary's_plane_is": "no mirror or glide plane", "disturbed_atoms_per_nm2": 34.9, "net_bonds_missing_per_nm2": 17.5, "shortest_distances_A": {"bicrystal": {"Cu–Cu": 2.27}, "bulk": {"Cu–Cu": 2.53}}}, "its_electrons": {"method": "r²SCAN", "percent_reflected_at_0.15_eV_below_the_Fermi_level_at_it_and_0.15_eV_above": [12, 13, 15], "least_and_most_Bader_charge_e": {"between_the_crystals": {"Cu": [-0.08, 0.06]}, "in_the_lower_crystal": {"Cu": 0.0}}}, "structure": {"repeat_in_the_plane_A": [[3.5757, 0.0, 0.0], [1.7878, 14.4139, 0.0]], "lower_crystal": {"fills_the_heights_below_A": 3.116, "vectors_A": [[-3.5757, 0.0, 0.0], [1.7878, -14.4139, 0.0], [1.7878, -3.9915, 0.2218]], "atoms_A": [["Cu", 2.682, 9.864, 6.109]]}, "atoms_between_A": [["Cu", 0.894, 4.098, 3.215], ["Cu", 2.682, 0.106, 3.439], ["Cu", 2.682, 10.523, 3.675], ["Cu", 0.894, 6.54, 3.886], ["Cu", 2.682, 2.542, 4.112], ["Cu", 2.682, 12.962, 4.33], ["Cu", 4.47, 8.971, 4.568], ["Cu", 2.682, 4.989, 4.762], ["Cu", 0.894, 0.988, 5.001], ["Cu", 4.47, 11.401, 5.231], ["Cu", 2.682, 7.422, 5.449], ["Cu", 0.894, 3.43, 5.645], ["Cu", 4.47, 13.85, 5.868], ["Cu", 2.682, 9.847, 6.131], ["Cu", 0.894, 5.875, 6.323], ["Cu", 2.682, 1.866, 6.56], ["Cu", 2.682, 12.286, 6.761], ["Cu", 4.47, 8.302, 7.017], ["Cu", 2.682, 4.328, 7.173], ["Cu", 0.894, 0.316, 7.449], ["Cu", 4.47, 10.717, 7.688], ["Cu", 2.682, 6.754, 7.894], ["Cu", 0.894, 2.756, 8.066], ["Cu", 4.47, 13.188, 8.268], ["Cu", 2.682, 9.177, 8.611], ["Cu", 0.894, 5.219, 8.768], ["Cu", 2.682, 1.167, 9.03], ["Cu", 2.682, 11.604, 9.179], ["Cu", 4.47, 7.659, 9.445], ["Cu", 2.682, 3.686, 9.54], ["Cu", 2.682, 14.059, 9.942], ["Cu", 4.47, 10.047, 10.203], ["Cu", 2.682, 6.079, 10.347], ["Cu", 0.894, 2.047, 10.457], ["Cu", 4.47, 12.532, 10.578], ["Cu", 2.682, 8.564, 11.166], ["Cu", 0.894, 4.561, 11.3], ["Cu", 2.682, 11.014, 11.634], ["Cu", 2.682, 0.396, 11.686], ["Cu", 2.682, 2.969, 11.764], ["Cu", 0.894, 7.014, 11.76], ["Cu", 4.47, 12.141, 12.832], ["Cu", 4.47, 9.54, 12.894], ["Cu", 2.682, 5.611, 12.915], ["Cu", 0.894, 1.785, 12.936], ["Cu", 2.682, 13.712, 13.339], ["Cu", 2.682, 3.267, 14.005], ["Cu", 0.894, 7.211, 14.037], ["Cu", 2.682, 11.166, 14.14], ["Cu", 2.682, 0.77, 14.337], ["Cu", 0.894, 4.799, 14.584], ["Cu", 2.682, 8.758, 14.675], ["Cu", 4.47, 12.783, 15.093], ["Cu", 0.894, 2.329, 15.374], ["Cu", 2.682, 6.309, 15.472], ["Cu", 4.47, 10.275, 15.595], ["Cu", 2.682, 14.303, 15.906], ["Cu", 2.682, 3.919, 16.28], ["Cu", 4.47, 7.889, 16.367], ["Cu", 2.682, 11.846, 16.572], ["Cu", 2.682, 1.427, 16.841], ["Cu", 0.894, 5.456, 17.065], ["Cu", 2.682, 9.421, 17.198], ["Cu", 4.47, 13.41, 17.489], ["Cu", 0.894, 3.001, 17.767], ["Cu", 2.682, 6.999, 17.917], ["Cu", 4.47, 10.962, 18.094], ["Cu", 0.894, 0.544, 18.37], ["Cu", 2.682, 4.568, 18.653], ["Cu", 4.47, 8.547, 18.8], ["Cu", 2.682, 12.518, 19.023], ["Cu", 2.682, 2.104, 19.277], ["Cu", 0.894, 6.118, 19.491], ["Cu", 2.682, 10.089, 19.672], ["Cu", 4.47, 14.074, 19.925], ["Cu", 0.894, 3.666, 20.174], ["Cu", 2.682, 7.663, 20.363], ["Cu", 4.47, 11.635, 20.568], ["Cu", 0.894, 1.217, 20.811], ["Cu", 2.682, 5.225, 21.055], ["Cu", 4.47, 9.209, 21.25], ["Cu", 2.682, 13.19, 21.475], ["Cu", 2.682, 2.773, 21.71]], "upper_crystal": {"fills_the_heights_above_A": 21.807, "vectors_A": [[3.5757, 0.0, 0.0], [-1.7878, 14.4139, 0.0], [-1.7878, 3.9915, 0.2218]], "atoms_A": [["Cu", 2.682, 4.55, 18.592]]}}, "run_times": ["r²SCAN relaxation between two leads, in our DFT code (147 atoms): 18 s on one H200.", "r²SCAN transmission in our DFT code (219 atoms): 2,522 s on one H200.", "PBEsol transmission in our DFT code (219 atoms): 1,444 s on one H200.", "LAK transmission in our DFT code (219 atoms): 4,391 s on one H200."]}